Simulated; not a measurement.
{"formula": "Ba2AgBi", "space_group": "Fm-3m", "property": "band gap under pressure", "method": {"name": "r²SCAN+rVV10, from cells of slightly less and more volume with the shape and atoms relaxed, at 0 K", "program": "dft", "known_error": "In our tests of r²SCAN on nine mostly stiff crystals without moments, the gap's dE/d ln V was on average 1.0 eV from the measured one and its dE/dP 7 meV per GPa, though a soft crystal's error per GPa can be many times that."}, "notes": ["The slopes leave out spin–orbit coupling, which can change them."], "caution": "Some of these results are doubtful; see the notes after them.", "values": {"gap_slope_with_pressure_meV_per_GPa": -25.7, "gap_slope_with_log_volume_eV": 0.8, "least_direct_gap_slope_with_log_volume_eV": 0.86, "hydrostatic_bulk_modulus_GPa": 31.2}, "structure": {"cell": {"a": 8.346}, "sites": [["Ba", "8c", 0.25, 0.25, 0.25], ["Ag", "4a", 0, 0, 0], ["Bi", "4b", 0.5, 0.5, 0.5]], "relaxed_in": "r²SCAN+rVV10", "starting_structure": "a calculated one from the Alexandria database"}, "ground_state": {"method": "r²SCAN+rVV10", "program": "dft", "energy_above_hull_meV_per_atom": 48, "band_gap_eV": 0.27, "band_gap_with_spin_orbit_eV": 0.22, "magnetic_order": "none"}, "notes_on_the_results": {"notes": ["With 1% less and more volume (steps of 0.01 in ln V), and the shape and atoms relaxed, the pressure changes by +0.32 and −0.31 GPa, which is a bulk modulus of 31.2 GPa.", "The r²SCAN+rVV10 gap changes by −8 meV when squeezed and by +8 meV when stretched, so dE/d ln V is 0.80 eV and dE/dP is −25.7 meV per GPa.", "The least direct gap changes by −9 meV when squeezed and by +9 meV when stretched, so its dE/d ln V is 0.86 eV and its dE/dP is −27.7 meV per GPa.", "A slope of under 1 eV in the volume is within the method's error, so even its sign is unsure.", "The remaining notes are on the crystal's structure and ground state.", "In r²SCAN+rVV10, a gap as narrow as this crystal's is often half the real one, or less."]}, "run_times": {"this_property": ["r²SCAN+rVV10 relaxation in a fixed cell, 3 runs (4 atoms, 7×7×7 k-mesh, 1 step): 7 s each on 4 vCPUs (AMD EPYC), summing to 21 s.", "r²SCAN+rVV10 single point with band energies, 3 runs (4 atoms, 6×6×6 k-mesh, bands at 52 k-points): 8 to 9 s each on 4 vCPUs (AMD EPYC), summing to 26 s.", "Together these used 3.1 vCPU-minutes."]}}